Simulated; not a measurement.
{"formula": "Ga2SiS", "space_group": "I-42d", "property": "point defect", "of": {"defect": "Ga vacancy"}, "method": {"name": "HSE06 supercell at one k-point, with the atoms held where r²SCAN left them after a search in PBEsol, and corrected for its size", "program": "VASP 6.6.1, with our DFT code for the band gap and the permittivities, and pydefect 0.10.1 for the correction"}, "notes": ["Charges from +1 to −3 were calculated, in a supercell of 48 atoms whose images lie 10.4 Å apart. There, at one mean-value k-point, away from Γ, VASP relaxed 25 defect structures with PBEsol, and then, with r²SCAN, the best at each charge that the defect held. A relaxation stops, often at its first step in the second functional, once it is predicted to gain under 4 meV more in the first or 8 meV in the second, and that gain is counted. One that runs out of steps may have up to 50 meV left. The size correction (after Kumagai and Oba) uses a static permittivity of 13.5 to 14.8 by axis.", "Only the nearest neighbours are listed, so longer bonds may be left out.", "The remaining notes are on the crystal's structure and ground state.", "The gap in r²SCAN is typically 20 to 30% too narrow, by our tests."], "caution": "Some of these results are doubtful; see the notes after them.", "values": {"host_band_gap_eV": 2.12, "stable_charges": [1, -1, -2, -3], "further_charges_may_be_stable": true, "transition_levels": [{"charges": "+1/-1", "above_valence_band_eV": 0.52, "below_conduction_band_eV": 1.6}, {"charges": "-1/-2", "above_valence_band_eV": 1.89, "below_conduction_band_eV": 0.22}, {"charges": "-2/-3", "above_valence_band_eV": 1.97, "below_conduction_band_eV": 0.15}]}, "structure": {"cell": {"a": 5.536, "c": 11.236}, "sites": [["Ga", "8d", 0.2392, 0.25, 0.125], ["Si", "4a", 0, 0, 0], ["S", "4b", 0, 0, 0.5]], "relaxed_in": "r²SCAN", "starting_structure": "a calculated one from the Alexandria database"}, "ground_state": {"method": "r²SCAN", "program": "our DFT code", "energy_above_hull_meV_per_atom": 51, "magnetic_order": "none"}, "notes_on_the_results": {"notes": ["VASP then ran HSE06 on five of the defect's structures and on the perfect cell, with the atoms held. Those are the states that were stable in r²SCAN or might become so, and the hybrid hasn't tested any other charge. The valence-band top is the perfect cell's highest level, moved by r²SCAN's step from its k-point to the true top, and the gap of 2.1 eV is HSE06's by our DFT code.", "As the Fermi level rises through the gap, the defect's charge goes from +1 to −1, then −2, then −3. (+1/−1) lies 0.52 eV above the valence-band top and 1.60 eV below the conduction-band bottom. It takes more than one electron at once (negative U), and there the charge 0 lies 0.47 eV higher by a hydrogen-like estimate. (−1/−2) lies 1.89 eV above the valence-band top and 0.22 eV below the conduction-band bottom. (−2/−3) lies 1.97 eV above the valence-band top and 0.15 eV below the conduction-band bottom.", "Counting from the valence-band top, the study from r²SCAN's energies, in the same gap, has (+1/−1) at 0.45 eV; (−1/−2) at 1.78 eV; (−2/−3) at 1.92 eV.", "At a charge of −3, its 2 nearest Si (at first 2.38 Å away) move about 0.6 Å inwards, and its 2 nearest S (at first 2.44 Å away) move about 0.1 Å outwards. At a charge of −2, with one unpaired electron and 65% of the atoms' spin on two Si and two Ga, its 2 nearest Si (at first 2.38 Å away) move about 0.55 Å inwards, and its 2 nearest S (at first 2.44 Å away) move about 0.05 Å outwards. At a charge of −1, its 2 nearest Si (at first 2.38 Å away) move about 0.55 Å inwards, and its 2 nearest S (at first 2.44 Å away) move about 0.1 Å outwards, and two Si have formed a bond of 2.47 Å. At a charge of +1, one S atom nearby moves 2.0 Å, into the empty site, and then has 2 Si at 2.21 Å.", "At a charge of −1 or above, the vacancy's holes can bond the anions around it in many ways. So further starting structures brought those anions together, or moved one towards the empty site. The most promising new structures, if any, were also relaxed in r²SCAN, and count where it finds them clearly lower. A still lower one isn't ruled out. That near the conduction-band bottom, and at so high a charge, (−1/−2) and (−2/−3) may not lie in the gap at all, given the error of the correction for the cell's size.", "The study in r²SCAN has these doubts, which the hybrid hasn't tested. With the Fermi level at the valence-band top, Si on Ga's site and a distant vacancy of Si together cost 0.7 eV less, so there this vacancy may turn into such a pair.", "The charge −2 is stable by only 0.04 eV, which is within this method's error, so it may not be stable at all."], "on_the_method": {"known_error": "This sort of defect wasn't checked systematically, but donors' levels deeper than 0.1 eV were 0.3 eV from measured ones on average, and anion vacancies' 0.5 eV."}}, "run_times": {"this_property": ["Our DFT code, r²SCAN single point (8 atoms, 75 k-points): 6 s on 4 vCPUs (AMD EPYC).", "Our DFT code, HSE06 single point with band energies (8 atoms, 75 k-points, bands at 2 k-points): 42 s on 16 vCPUs (AMD EPYC).", "Our DFT code, r²SCAN single point with band energies (8 atoms, 147 k-points, bands at 4 k-points): 6 s on 4 vCPUs (Intel Xeon 6975P-C).", "Our DFT code, r²SCAN DFPT Γ-point phonons, permittivity and Born charges with their ground state (8 atoms, 5×5×5 k-mesh, 9×9×9 k-mesh for the density and further k-points of its own for the field's response): 46 s on 16 vCPUs (AMD EPYC).", "pydefect, finite-size charge corrections, 36 runs: 2 to 4 s each on 4 vCPUs, summing to 80 s.", "Its runs, timed or not, include those on the perfect crystal, and the semilocal search for the defect's structures."]}}